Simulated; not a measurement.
{"formula": "La2Ga3Sn3", "space_group": "Pmmm", "property": "optical response and colour of a metal", "method": {"name": "r²SCAN", "program": "dft", "known_error": "In our tests on 21 metals, its reflectance near 633 nm missed the measured one by 4 percentage points in the median, but by 19 to 28 in copper, TiN and AuAl₂, and in an earlier test by 38 in VN."}, "notes": ["The spectrum is that of independent particles, without local fields or spin–orbit coupling. The free electrons' damping isn't calculated, but taken as 0.1 eV. The transitions between bands are smeared by 0.1 eV, and their lifetimes, which would smooth peaks and dips, are left out.", "A reflectance is a flat surface's at normal incidence, and the colour is that of its mirror reflection in daylight. They and ε are means over polarisations. The film is free-standing and has that mean ε, and the sunlight is AM1.5G. The sphere is far smaller than the wavelength, and a value for a range is a mean over photon energy.", "r²SCAN misplaces the f levels of La, so the transitions from or to them are unreliable.", "The lowest plasmon is taken as the first energy at which ε₁ rises through zero with an ε₂ under 2, or under 5 if that zero is sharp. The strongest peak of energy loss can lie far higher. Over 8 eV ε₁ often grazes zero, so the plasmon can be many eV wide, and another zero could have counted. Its energy hasn't been tested against measurement.", "The remaining notes are on the crystal's structure and ground state.", "r²SCAN puts grey tin, the reference for Sn, about 0.1 eV per atom too far below white tin, the metal (against the real difference in Mehl et al., arXiv:2010.07168). So a metal's formation energy can be about 0.1 eV too high for each Sn atom, as our fit to measured intermetallics also finds, with a wide scatter. That changes its energy above the hull only where elemental Sn is a competing phase."], "structure": {"cell": {"a": 4.5, "b": 4.57, "c": 9.688}, "sites": [["La", "2q", 0, 0, 0.2462], ["Ga", "1b", 0.5, 0, 0], ["Ga", "2t", 0.5, 0.5, 0.2177], ["Sn", "1d", 0.5, 0, 0.5], ["Sn", "1e", 0, 0.5, 0], ["Sn", "1g", 0, 0.5, 0.5]], "relaxed_in": "r²SCAN", "starting_structure": "a guess, made by putting other elements into another crystal's structure, and relaxing or resizing it with learned potentials"}, "values": {"unscreened_plasma_energy_of_free_electrons_eV": 5.49, "least_unscreened_plasma_energy_over_polarisations_eV": 4.44, "polarisation_of_plasmon_and_onset": "along a", "lowest_plasmon_eV": 13.45, "interband_onset_eV": null, "reflectance_percent": {"450 nm": 67, "550 nm": 72, "633 nm": 73, "650 nm": 73}, "permittivity_at_633_nm": {"ε1": -19, "ε2": 26}, "interband_ε2": {"0.5 eV": 66, "0.75 eV": 58, "1 eV": 53, "1.25 eV": 45, "1.5 eV": 40, "2 eV": 25, "3 eV": 11, "5 eV": 7.1}, "plasmonic_quality_−ε1/ε2_at_633_nm": 0.73, "colour_CIELAB": {"L*": 88, "a*": 0, "b*": 4, "C*": 4}, "sunlight_absorbed_by_an_opaque_piece_percent": 28, "daylight_through_a_10_nm_film_percent": 18, "width_of_hyperbolic_range_eV": 0.0, "absorption_of_a_small_sphere_in_water_um2_per_um3": {"400 to 700 nm": 13, "700 to 1350 nm": 3.0}, "mean_interband_ε2_from_800_to_2500_nm": 51}, "ground_state": {"method": "r²SCAN", "program": "dft", "energy_above_hull_meV_per_atom": 88, "magnetic_order": "none"}, "notes_on_the_results": {"notes": ["The free electrons' plasma energy is 5.49 eV (6.1 along a, 5.8 along b and 4.4 along c). The plasmon is given for light polarised along a, where the crystal conducts best. With the transitions between bands, the lowest plasmon lies at 13.45 eV, where that polarisation's ε₁ rises through zero and ε₂, with the free electrons' part, is 0.23.", "For light polarised along a, the ε₂ of the transitions between bands is already over 1 at 0.3 eV, the lowest energy that is looked at, so no onset is given. A clear window, in which it stays under 1 just above the plasmon, is looked for only where the plasmon lies under 5 eV.", "At 633 nm, depending on the polarisation, it reflects 73% along a, 72% along b and 75% along c, a contrast of 2 points by the unrounded values.", "The absorption of a small sphere of it in water has no strong, clear peak between 0.5 and 5 eV, but rises to 76 μm² per μm³ by 5 eV. The sphere's plasmon needs ε₁ near −3.5 and a small ε₂."]}, "run_times": {"this_property": ["r²SCAN single point with independent-particle optics (8 atoms, 294 k-points, 147-point k-mesh for the optics, 132 bands, k·p interpolation between the k-points): 69 s on 4 vCPUs (AMD EPYC)."]}}